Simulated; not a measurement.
{"formula": "Sc6GeSi2Se3", "space_group": "C2/m", "property": "electric field gradients and quadrupole couplings", "method": {"name": "r²SCAN", "program": "dft", "known_error": "In our tests on 74 crystals, 83 quadrupole couplings of various elements lay typically 10% from the measured ones, and within 25% four times in five, though small ones can be far off."}, "notes": ["The gradients are for atoms at rest. Vzz is the tensor's principal value of largest size. A coupling is the size of eQVzz/h, for the isotope's tabulated quadrupole moment Q (Stone, IAEA, INDC(NDS)-0833, 2021). A site's number counts its element's sites in the structure's order."], "caution": "Some of these results are doubtful; see the notes after them.", "values": {"sites": {"Sc1": {"Vzz_1e21_V_per_m2": 0.17, "asymmetry": 0.55, "Vzz_axis": "at 60° to its shortest bond (to Si)", "isotope": "45Sc", "quadrupole_coupling_size_MHz": 0.901, "highest_NQR_line_MHz": 0.187}, "Sc2": {"Vzz_1e21_V_per_m2": 0.19, "asymmetry": 0.15, "Vzz_axis": "at 55° to its shortest bond (to Si)", "isotope": "45Sc", "quadrupole_coupling_size_MHz": 0.99, "highest_NQR_line_MHz": 0.212}, "Sc3": {"Vzz_1e21_V_per_m2": 0.16, "asymmetry": 0.45, "Vzz_axis": "at 63° to its shortest bond (to Si)", "isotope": "45Sc", "quadrupole_coupling_size_MHz": 0.866, "highest_NQR_line_MHz": 0.182}, "Ge": {"Vzz_1e21_V_per_m2": -1.96, "asymmetry": 0.38, "isotope": "73Ge", "quadrupole_coupling_size_MHz": 9.27, "highest_NQR_line_MHz": 1.53}, "Si": {"Vzz_1e21_V_per_m2": -0.72, "asymmetry": 0.08}, "Se1": {"Vzz_1e21_V_per_m2": -0.68, "asymmetry": 0.25}, "Se2": {"Vzz_1e21_V_per_m2": -0.63, "asymmetry": 0.0}}}, "structure": {"cell": {"a": 17.017, "b": 3.861, "c": 7.818, "beta": 104.48}, "sites": [["Sc", "4i", 0.1641, 0, 0.092], ["Sc", "4i", 0.1699, 0, 0.5757], ["Sc", "4i", 0.4966, 0, 0.7567], ["Ge", "2a", 0, 0, 0], ["Si", "4i", 0.3332, 0, 0.6663], ["Se", "2c", 0, 0, 0.5], ["Se", "4i", 0.3335, 0, 0.1665]], "relaxed_in": "r²SCAN", "starting_structure": "a calculated one from the Alexandria database"}, "ground_state": {"method": "r²SCAN", "program": "dft", "energy_above_hull_meV_per_atom": 51, "magnetic_order": "none"}, "notes_on_the_results": {"notes": ["At Sc1, a coarser mesh of k-points changes the gradient by 6%.", "At Sc2, a coarser mesh of k-points changes the gradient by 5%.", "At Ge, Si, Se1 and Se2, a coarser mesh of k-points may change the gradient by up to a quarter, or by 0.04 × 10²¹ V/m² where it is small."]}, "run_times": {"this_property": ["r²SCAN single point with electric field gradients, 2 runs (12 atoms): 16 s (405 k-points) and 27 s (864 k-points) on 16 vCPUs (AMD EPYC)."]}}